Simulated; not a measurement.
{"series": "H₂S splitting across Si–H in amorphous films", "what_changes": "the film", "about": "These values are gathered from the members' own records, and the series may have further members that aren't given here. A pair of members is compared in the methods that have both. The methods disagree on it if two put it in opposite orders, each by more than any stated margin, and it's otherwise too close to tell if one is within that margin. Signs are counted likewise. A percentage is null where the mean size is within the margin. Agreement between methods doesn't show that they're right.", "quantities": [{"quantity": "the lowest top over the free gas, in eV", "methods_and_checks": ["Plane-wave PAW DFT in VASP 6.6.1, at Γ, in periodic amorphous cells with no surface, which a learned potential quenched or annealed and DFT relaxed. The learned potential PET-MAD searched the bonds, and r²SCAN+rVV10 repeated a few. The other methods are single points at its structures. A molecule H–Y splits across a bond M–X, to give M–Y and X–H. It reacts, with no second one to help it, and energies have no zero-point term. A top is a path's highest saddle, and its barrier counts from the lowest minimum found before it, inside the film. A lowest value is among the few bonds that DFT repeated, and a typical one is a mean over about three near the potential's median. Energies over the free gas include the strain of making room in a cell of fixed volume, which a surface would spare, and which can outweigh the bonds' own energies in a dense film or for a large molecule. At a metal, Y usually ends among several cations, of which M is only one and needn't be the nearest, so a film's different bonds can give much the same products. In a silicate X may have no second Si, so that the reaction there cuts no bridge between two Si. These reactions missed our thin check against measurements: the lowest energies of reaction were about 1.1 eV (530%) too low, the measured ones lay between our lowest and typical ones, and one of three orders was wrong. In small molecules all four functionals put such tops about 0.2 eV (15%) under CCSD(T)'s, so their agreement doesn't bound the error. A typical value is also unsure by about 0.2 eV (11 to 27%), from the choice of bonds. In films with a metal, a harder search moved values by up to 0.4 eV (about half their size), and a large molecule's typical ones by far more."], "members": [{"member": "hydrogenated amorphous silicon carbide (SiC:H) with 42% H", "r²SCAN+rVV10": 1.46, "r²SCAN": 1.82, "rev-vdW-DF2": 1.41, "PBE0-D3(BJ)": 1.41}, {"member": "hydrogenated amorphous silicon carbonitride (SiCN:H) with 39% H", "r²SCAN+rVV10": 1.33, "r²SCAN": 1.64, "rev-vdW-DF2": 1.31, "PBE0-D3(BJ)": 1.34}, {"member": "hydrogenated amorphous silicon nitride (SiN:H) with 20% H", "r²SCAN+rVV10": 1.05, "r²SCAN": 1.43, "rev-vdW-DF2": 1.05, "PBE0-D3(BJ)": 0.95}, {"member": "hydrogenated amorphous silicon, with 10% H", "note": "The path's stretches weren't all joined by saddles' own descents, so it may have a further hump. At the top, the gap nearly closes, so a single determinant may be unreliable.", "r²SCAN+rVV10": 0.81, "r²SCAN": 1.22, "rev-vdW-DF2": 0.35, "PBE0-D3(BJ)": 0.66}], "agreement": {"margin": 0.1, "all methods": {"on_each_member's_sign": {"agree": 4, "disagree": 0}, "on_each_pair's_order": {"agree": 5, "disagree": 0, "too_close_to_tell": 1}}, "r²SCAN against r²SCAN+rVV10": {"on_each_member's_sign": {"agree": 4, "disagree": 0}, "on_each_pair's_order": {"agree": 6, "disagree": 0}, "mean_difference": 0.365, "mean_absolute_difference_as_percent_of_the_mean_size": 31.4, "mean_absolute_difference_in_changes_between_members_as_percent_of_their_mean_size": 14.3}, "rev-vdW-DF2 against r²SCAN+rVV10": {"on_each_member's_sign": {"agree": 4, "disagree": 0}, "on_each_pair's_order": {"agree": 5, "disagree": 0, "too_close_to_tell": 1}, "mean_difference": -0.133, "mean_absolute_difference_as_percent_of_the_mean_size": 11.4, "mean_absolute_difference_in_changes_between_members_as_percent_of_their_mean_size": 63.2}, "PBE0-D3(BJ) against r²SCAN+rVV10": {"on_each_member's_sign": {"agree": 4, "disagree": 0}, "on_each_pair's_order": {"agree": 5, "disagree": 0, "too_close_to_tell": 1}, "mean_difference": -0.0725, "mean_absolute_difference_as_percent_of_the_mean_size": 6.7, "mean_absolute_difference_in_changes_between_members_as_percent_of_their_mean_size": 23.8}}}, {"quantity": "the barrier at the bond with the lowest top, in eV", "methods_and_checks": ["Plane-wave PAW DFT in VASP 6.6.1, at Γ, in periodic amorphous cells with no surface, which a learned potential quenched or annealed and DFT relaxed. The learned potential PET-MAD searched the bonds, and r²SCAN+rVV10 repeated a few. The other methods are single points at its structures. A molecule H–Y splits across a bond M–X, to give M–Y and X–H. It reacts, with no second one to help it, and energies have no zero-point term. A top is a path's highest saddle, and its barrier counts from the lowest minimum found before it, inside the film. A lowest value is among the few bonds that DFT repeated, and a typical one is a mean over about three near the potential's median. Energies over the free gas include the strain of making room in a cell of fixed volume, which a surface would spare, and which can outweigh the bonds' own energies in a dense film or for a large molecule. At a metal, Y usually ends among several cations, of which M is only one and needn't be the nearest, so a film's different bonds can give much the same products. In a silicate X may have no second Si, so that the reaction there cuts no bridge between two Si. These reactions missed our thin check against measurements: the lowest energies of reaction were about 1.1 eV (530%) too low, the measured ones lay between our lowest and typical ones, and one of three orders was wrong. In small molecules all four functionals put such tops about 0.2 eV (15%) under CCSD(T)'s, so their agreement doesn't bound the error. A typical value is also unsure by about 0.2 eV (11 to 27%), from the choice of bonds. In films with a metal, a harder search moved values by up to 0.4 eV (about half their size), and a large molecule's typical ones by far more."], "members": [{"member": "hydrogenated amorphous silicon carbide (SiC:H) with 42% H", "r²SCAN+rVV10": 1.48, "r²SCAN": 1.5, "rev-vdW-DF2": 1.38, "PBE0-D3(BJ)": 1.54}, {"member": "hydrogenated amorphous silicon carbonitride (SiCN:H) with 39% H", "r²SCAN+rVV10": 1.77, "r²SCAN": 1.81, "rev-vdW-DF2": 1.74, "PBE0-D3(BJ)": 1.8}, {"member": "hydrogenated amorphous silicon nitride (SiN:H) with 20% H", "r²SCAN+rVV10": 1.85, "r²SCAN": 1.9, "rev-vdW-DF2": 1.85, "PBE0-D3(BJ)": 1.82}, {"member": "hydrogenated amorphous silicon, with 10% H", "note": "The path's stretches weren't all joined by saddles' own descents, so it may have a further hump. At the top, the gap nearly closes, so a single determinant may be unreliable.", "r²SCAN+rVV10": 1.13, "r²SCAN": 1.19, "rev-vdW-DF2": 0.73, "PBE0-D3(BJ)": 1.22}], "agreement": {"margin": 0.1, "all methods": {"on_each_member's_sign": {"agree": 4, "disagree": 0}, "on_each_pair's_order": {"agree": 5, "disagree": 0, "too_close_to_tell": 1}}, "r²SCAN against r²SCAN+rVV10": {"on_each_member's_sign": {"agree": 4, "disagree": 0}, "on_each_pair's_order": {"agree": 5, "disagree": 0, "too_close_to_tell": 1}, "mean_difference": 0.0425, "mean_absolute_difference_as_percent_of_the_mean_size": 2.7, "mean_absolute_difference_in_changes_between_members_as_percent_of_their_mean_size": 5.3}, "rev-vdW-DF2 against r²SCAN+rVV10": {"on_each_member's_sign": {"agree": 4, "disagree": 0}, "on_each_pair's_order": {"agree": 5, "disagree": 0, "too_close_to_tell": 1}, "mean_difference": -0.133, "mean_absolute_difference_as_percent_of_the_mean_size": 8.5, "mean_absolute_difference_in_changes_between_members_as_percent_of_their_mean_size": 51.8}, "PBE0-D3(BJ) against r²SCAN+rVV10": {"on_each_member's_sign": {"agree": 4, "disagree": 0}, "on_each_pair's_order": {"agree": 5, "disagree": 0, "too_close_to_tell": 1}, "mean_difference": 0.0375, "mean_absolute_difference_as_percent_of_the_mean_size": 3.4, "mean_absolute_difference_in_changes_between_members_as_percent_of_their_mean_size": 15.9}}}, {"quantity": "the lowest energy of reaction, in eV", "methods_and_checks": ["Plane-wave PAW DFT in VASP 6.6.1, at Γ, in periodic amorphous cells with no surface, which a learned potential quenched or annealed and DFT relaxed. The learned potential PET-MAD searched the bonds, and r²SCAN+rVV10 repeated a few. The other methods are single points at its structures. A molecule H–Y splits across a bond M–X, to give M–Y and X–H. It reacts, with no second one to help it, and energies have no zero-point term. A top is a path's highest saddle, and its barrier counts from the lowest minimum found before it, inside the film. A lowest value is among the few bonds that DFT repeated, and a typical one is a mean over about three near the potential's median. Energies over the free gas include the strain of making room in a cell of fixed volume, which a surface would spare, and which can outweigh the bonds' own energies in a dense film or for a large molecule. At a metal, Y usually ends among several cations, of which M is only one and needn't be the nearest, so a film's different bonds can give much the same products. In a silicate X may have no second Si, so that the reaction there cuts no bridge between two Si. These reactions missed our thin check against measurements: the lowest energies of reaction were about 1.1 eV (530%) too low, the measured ones lay between our lowest and typical ones, and one of three orders was wrong. In small molecules all four functionals put such tops about 0.2 eV (15%) under CCSD(T)'s, so their agreement doesn't bound the error. A typical value is also unsure by about 0.2 eV (11 to 27%), from the choice of bonds. In films with a metal, a harder search moved values by up to 0.4 eV (about half their size), and a large molecule's typical ones by far more."], "members": [{"member": "hydrogenated amorphous silicon carbide (SiC:H) with 42% H", "r²SCAN+rVV10": -0.75, "r²SCAN": -0.48, "rev-vdW-DF2": -0.75, "PBE0-D3(BJ)": -0.79}, {"member": "hydrogenated amorphous silicon carbonitride (SiCN:H) with 39% H", "r²SCAN+rVV10": -0.83, "r²SCAN": -0.59, "rev-vdW-DF2": -0.83, "PBE0-D3(BJ)": -0.86}, {"member": "hydrogenated amorphous silicon nitride (SiN:H) with 20% H", "r²SCAN+rVV10": -0.95, "r²SCAN": -0.69, "rev-vdW-DF2": -0.95, "PBE0-D3(BJ)": -0.98}, {"member": "hydrogenated amorphous silicon, with 10% H", "r²SCAN+rVV10": -0.67, "r²SCAN": -0.43, "rev-vdW-DF2": -0.72, "PBE0-D3(BJ)": -0.76}], "agreement": {"margin": 0.1, "all methods": {"on_each_member's_sign": {"agree": 4, "disagree": 0}, "on_each_pair's_order": {"agree": 2, "disagree": 0, "too_close_to_tell": 4}}, "r²SCAN against r²SCAN+rVV10": {"on_each_member's_sign": {"agree": 4, "disagree": 0}, "on_each_pair's_order": {"agree": 3, "disagree": 0, "too_close_to_tell": 3}, "mean_difference": 0.253, "mean_absolute_difference_as_percent_of_the_mean_size": 31.6, "mean_absolute_difference_in_changes_between_members_as_percent_of_their_mean_size": 12.0}, "rev-vdW-DF2 against r²SCAN+rVV10": {"on_each_member's_sign": {"agree": 4, "disagree": 0}, "on_each_pair's_order": {"agree": 4, "disagree": 0, "too_close_to_tell": 2}, "mean_difference": -0.0125, "mean_absolute_difference_as_percent_of_the_mean_size": 1.6, "mean_absolute_difference_in_changes_between_members_as_percent_of_their_mean_size": 16.3}, "PBE0-D3(BJ) against r²SCAN+rVV10": {"on_each_member's_sign": {"agree": 4, "disagree": 0}, "on_each_pair's_order": {"agree": 3, "disagree": 0, "too_close_to_tell": 3}, "mean_difference": -0.0475, "mean_absolute_difference_as_percent_of_the_mean_size": 5.9, "mean_absolute_difference_in_changes_between_members_as_percent_of_their_mean_size": 20.7}}}, {"quantity": "a typical top over the free gas, in eV", "methods_and_checks": ["Plane-wave PAW DFT in VASP 6.6.1, at Γ, in periodic amorphous cells with no surface, which a learned potential quenched or annealed and DFT relaxed. The learned potential PET-MAD searched the bonds, and r²SCAN+rVV10 repeated a few. The other methods are single points at its structures. A molecule H–Y splits across a bond M–X, to give M–Y and X–H. It reacts, with no second one to help it, and energies have no zero-point term. A top is a path's highest saddle, and its barrier counts from the lowest minimum found before it, inside the film. A lowest value is among the few bonds that DFT repeated, and a typical one is a mean over about three near the potential's median. Energies over the free gas include the strain of making room in a cell of fixed volume, which a surface would spare, and which can outweigh the bonds' own energies in a dense film or for a large molecule. At a metal, Y usually ends among several cations, of which M is only one and needn't be the nearest, so a film's different bonds can give much the same products. In a silicate X may have no second Si, so that the reaction there cuts no bridge between two Si. These reactions missed our thin check against measurements: the lowest energies of reaction were about 1.1 eV (530%) too low, the measured ones lay between our lowest and typical ones, and one of three orders was wrong. In small molecules all four functionals put such tops about 0.2 eV (15%) under CCSD(T)'s, so their agreement doesn't bound the error. A typical value is also unsure by about 0.2 eV (11 to 27%), from the choice of bonds. In films with a metal, a harder search moved values by up to 0.4 eV (about half their size), and a large molecule's typical ones by far more."], "members": [{"member": "hydrogenated amorphous silicon carbide (SiC:H) with 42% H", "note": "It's over 3 bonds.", "r²SCAN+rVV10": 2.5, "r²SCAN": 2.88, "rev-vdW-DF2": 2.36, "PBE0-D3(BJ)": 2.35}, {"member": "hydrogenated amorphous silicon carbonitride (SiCN:H) with 39% H", "note": "It's over 3 bonds.", "r²SCAN+rVV10": 1.79, "r²SCAN": 2.11, "rev-vdW-DF2": 1.71, "PBE0-D3(BJ)": 1.78}, {"member": "hydrogenated amorphous silicon nitride (SiN:H) with 20% H", "note": "It's over 3 bonds.", "r²SCAN+rVV10": 1.98, "r²SCAN": 2.4, "rev-vdW-DF2": 1.96, "PBE0-D3(BJ)": 1.77}, {"member": "hydrogenated amorphous silicon, with 10% H", "note": "It's over 3 bonds.", "r²SCAN+rVV10": 1.85, "r²SCAN": 2.19, "rev-vdW-DF2": 1.66, "PBE0-D3(BJ)": 1.63}], "agreement": {"margin": 0.1, "all methods": {"on_each_member's_sign": {"agree": 4, "disagree": 0}, "on_each_pair's_order": {"agree": 4, "disagree": 0, "too_close_to_tell": 2}}, "r²SCAN against r²SCAN+rVV10": {"on_each_member's_sign": {"agree": 4, "disagree": 0}, "on_each_pair's_order": {"agree": 5, "disagree": 0, "too_close_to_tell": 1}, "mean_difference": 0.365, "mean_absolute_difference_as_percent_of_the_mean_size": 18.0, "mean_absolute_difference_in_changes_between_members_as_percent_of_their_mean_size": 15.0}, "rev-vdW-DF2 against r²SCAN+rVV10": {"on_each_member's_sign": {"agree": 4, "disagree": 0}, "on_each_pair's_order": {"agree": 5, "disagree": 0, "too_close_to_tell": 1}, "mean_difference": -0.108, "mean_absolute_difference_as_percent_of_the_mean_size": 5.3, "mean_absolute_difference_in_changes_between_members_as_percent_of_their_mean_size": 25.2}, "PBE0-D3(BJ) against r²SCAN+rVV10": {"on_each_member's_sign": {"agree": 4, "disagree": 0}, "on_each_pair's_order": {"agree": 4, "disagree": 0, "too_close_to_tell": 2}, "mean_difference": -0.148, "mean_absolute_difference_as_percent_of_the_mean_size": 7.3, "mean_absolute_difference_in_changes_between_members_as_percent_of_their_mean_size": 30.5}}}, {"quantity": "a typical barrier, in eV", "methods_and_checks": ["Plane-wave PAW DFT in VASP 6.6.1, at Γ, in periodic amorphous cells with no surface, which a learned potential quenched or annealed and DFT relaxed. The learned potential PET-MAD searched the bonds, and r²SCAN+rVV10 repeated a few. The other methods are single points at its structures. A molecule H–Y splits across a bond M–X, to give M–Y and X–H. It reacts, with no second one to help it, and energies have no zero-point term. A top is a path's highest saddle, and its barrier counts from the lowest minimum found before it, inside the film. A lowest value is among the few bonds that DFT repeated, and a typical one is a mean over about three near the potential's median. Energies over the free gas include the strain of making room in a cell of fixed volume, which a surface would spare, and which can outweigh the bonds' own energies in a dense film or for a large molecule. At a metal, Y usually ends among several cations, of which M is only one and needn't be the nearest, so a film's different bonds can give much the same products. In a silicate X may have no second Si, so that the reaction there cuts no bridge between two Si. These reactions missed our thin check against measurements: the lowest energies of reaction were about 1.1 eV (530%) too low, the measured ones lay between our lowest and typical ones, and one of three orders was wrong. In small molecules all four functionals put such tops about 0.2 eV (15%) under CCSD(T)'s, so their agreement doesn't bound the error. A typical value is also unsure by about 0.2 eV (11 to 27%), from the choice of bonds. In films with a metal, a harder search moved values by up to 0.4 eV (about half their size), and a large molecule's typical ones by far more."], "members": [{"member": "hydrogenated amorphous silicon carbide (SiC:H) with 42% H", "note": "It's over 3 bonds.", "r²SCAN+rVV10": 2.44, "r²SCAN": 2.46, "rev-vdW-DF2": 2.25, "PBE0-D3(BJ)": 2.44}, {"member": "hydrogenated amorphous silicon carbonitride (SiCN:H) with 39% H", "note": "It's over 3 bonds.", "r²SCAN+rVV10": 2.18, "r²SCAN": 2.21, "rev-vdW-DF2": 2.09, "PBE0-D3(BJ)": 2.23}, {"member": "hydrogenated amorphous silicon nitride (SiN:H) with 20% H", "note": "It's over 3 bonds.", "r²SCAN+rVV10": 1.35, "r²SCAN": 1.36, "rev-vdW-DF2": 1.31, "PBE0-D3(BJ)": 1.42}, {"member": "hydrogenated amorphous silicon, with 10% H", "note": "It's over 3 bonds.", "r²SCAN+rVV10": 1.4, "r²SCAN": 1.4, "rev-vdW-DF2": 1.31, "PBE0-D3(BJ)": 1.46}], "agreement": {"margin": 0.1, "all methods": {"on_each_member's_sign": {"agree": 4, "disagree": 0}, "on_each_pair's_order": {"agree": 5, "disagree": 0, "too_close_to_tell": 1}}, "r²SCAN against r²SCAN+rVV10": {"on_each_member's_sign": {"agree": 4, "disagree": 0}, "on_each_pair's_order": {"agree": 5, "disagree": 0, "too_close_to_tell": 1}, "mean_difference": 0.015, "mean_absolute_difference_as_percent_of_the_mean_size": 0.8, "mean_absolute_difference_in_changes_between_members_as_percent_of_their_mean_size": 2.5}, "rev-vdW-DF2 against r²SCAN+rVV10": {"on_each_member's_sign": {"agree": 4, "disagree": 0}, "on_each_pair's_order": {"agree": 5, "disagree": 0, "too_close_to_tell": 1}, "mean_difference": -0.103, "mean_absolute_difference_as_percent_of_the_mean_size": 5.6, "mean_absolute_difference_in_changes_between_members_as_percent_of_their_mean_size": 11.1}, "PBE0-D3(BJ) against r²SCAN+rVV10": {"on_each_member's_sign": {"agree": 4, "disagree": 0}, "on_each_pair's_order": {"agree": 5, "disagree": 0, "too_close_to_tell": 1}, "mean_difference": 0.045, "mean_absolute_difference_as_percent_of_the_mean_size": 2.4, "mean_absolute_difference_in_changes_between_members_as_percent_of_their_mean_size": 5.4}}}, {"quantity": "a typical energy of reaction, in eV", "methods_and_checks": ["Plane-wave PAW DFT in VASP 6.6.1, at Γ, in periodic amorphous cells with no surface, which a learned potential quenched or annealed and DFT relaxed. The learned potential PET-MAD searched the bonds, and r²SCAN+rVV10 repeated a few. The other methods are single points at its structures. A molecule H–Y splits across a bond M–X, to give M–Y and X–H. It reacts, with no second one to help it, and energies have no zero-point term. A top is a path's highest saddle, and its barrier counts from the lowest minimum found before it, inside the film. A lowest value is among the few bonds that DFT repeated, and a typical one is a mean over about three near the potential's median. Energies over the free gas include the strain of making room in a cell of fixed volume, which a surface would spare, and which can outweigh the bonds' own energies in a dense film or for a large molecule. At a metal, Y usually ends among several cations, of which M is only one and needn't be the nearest, so a film's different bonds can give much the same products. In a silicate X may have no second Si, so that the reaction there cuts no bridge between two Si. These reactions missed our thin check against measurements: the lowest energies of reaction were about 1.1 eV (530%) too low, the measured ones lay between our lowest and typical ones, and one of three orders was wrong. In small molecules all four functionals put such tops about 0.2 eV (15%) under CCSD(T)'s, so their agreement doesn't bound the error. A typical value is also unsure by about 0.2 eV (11 to 27%), from the choice of bonds. In films with a metal, a harder search moved values by up to 0.4 eV (about half their size), and a large molecule's typical ones by far more."], "members": [{"member": "hydrogenated amorphous silicon carbide (SiC:H) with 42% H", "note": "It's over 3 bonds.", "r²SCAN+rVV10": 0.38, "r²SCAN": 0.65, "rev-vdW-DF2": 0.32, "PBE0-D3(BJ)": 0.23}, {"member": "hydrogenated amorphous silicon carbonitride (SiCN:H) with 39% H", "note": "It's over 3 bonds.", "r²SCAN+rVV10": -0.36, "r²SCAN": -0.13, "rev-vdW-DF2": -0.36, "PBE0-D3(BJ)": -0.43}, {"member": "hydrogenated amorphous silicon nitride (SiN:H) with 20% H", "note": "It's over 3 bonds.", "r²SCAN+rVV10": -0.05, "r²SCAN": 0.24, "rev-vdW-DF2": -0.02, "PBE0-D3(BJ)": -0.2}, {"member": "hydrogenated amorphous silicon, with 10% H", "note": "It's over 3 bonds.", "r²SCAN+rVV10": -0.12, "r²SCAN": 0.12, "rev-vdW-DF2": -0.2, "PBE0-D3(BJ)": -0.28}], "agreement": {"margin": 0.1, "all methods": {"on_each_member's_sign": {"agree": 2, "disagree": 2}, "on_each_pair's_order": {"agree": 5, "disagree": 0, "too_close_to_tell": 1}}, "r²SCAN against r²SCAN+rVV10": {"on_each_member's_sign": {"agree": 2, "disagree": 1, "too_close_to_tell": 1}, "on_each_pair's_order": {"agree": 5, "disagree": 0, "too_close_to_tell": 1}, "mean_difference": 0.258, "mean_absolute_difference_as_percent_of_the_mean_size": 113.2, "mean_absolute_difference_in_changes_between_members_as_percent_of_their_mean_size": 9.2}, "rev-vdW-DF2 against r²SCAN+rVV10": {"on_each_member's_sign": {"agree": 3, "disagree": 0, "too_close_to_tell": 1}, "on_each_pair's_order": {"agree": 5, "disagree": 0, "too_close_to_tell": 1}, "mean_difference": -0.0275, "mean_absolute_difference_as_percent_of_the_mean_size": 18.7, "mean_absolute_difference_in_changes_between_members_as_percent_of_their_mean_size": 17.0}, "PBE0-D3(BJ) against r²SCAN+rVV10": {"on_each_member's_sign": {"agree": 3, "disagree": 0, "too_close_to_tell": 1}, "on_each_pair's_order": {"agree": 5, "disagree": 0, "too_close_to_tell": 1}, "mean_difference": -0.133, "mean_absolute_difference_as_percent_of_the_mean_size": 58.2, "mean_absolute_difference_in_changes_between_members_as_percent_of_their_mean_size": 11.8}}}]}